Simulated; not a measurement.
{"property": "how strain changes a hop's barrier", "host": "β-Ga2O3", "formula": "Ga2O3", "defect": "an interstitial Cu", "symbol": "Cu_i", "method": "Plane-wave PAW DFT, in a supercell of 170 sites with one k-point away from Γ, Gaussian smearing of 0.01 eV and no symmetry, at 0 K and without vibrations, dispersion or spin–orbit coupling. The starts are the lowest form and the highest saddle of the lowest path for long-range travel that a search with elastic bands had found in r²SCAN, without strain and with an older build. r²SCAN relaxed the atoms to 0.005 eV/Å without strain, and to 0.01 at each strain of the series. The saddle, to twice those forces, came from a minimum-mode search that tested its curvature and order once but not its ends, and was mostly followed by relaxations across that mode and our own Newton steps along it. HSE06 and PBEsol each moved the atoms again, without strain. Each method has its own lattice and elastic constants, and its cutoff's middle is 570 eV in r²SCAN, 510 eV in HSE06 and 510 eV in PBEsol. Each relaxed cell was searched for lower electronic states, with an open shell's net spin held. A strained one starts from the unstrained structure and magnetic order, so another form may come lower under strain. Dipoles come from the stress less the perfect supercell's, averaged over the defect's own symmetry. Charged formation energies have Kumagai and Oba's correction, with r²SCAN's static permittivity and its slope in the strain. Their dipoles take the band edge's own slope, in place of the program's estimated offset. A barrier is a plain difference of energies.", "known_error": "This kind missed its check against measurements. The main methods missed five measured migration volumes, all small, by 93% of their mean size on average. Only one was in a host with a gap, germanium, where r²SCAN has the right sign but over twice the size. No saddle's anisotropy was checked. A migration volume can depend on the supercell's size, mostly in oxides and Ge. In r²SCAN a larger supercell changed 13 of 77 migration volumes by over 10% and 0.5 Å³, with a median of 19% among those. Ten of them were among the 32 in oxides, and two among the five in Ge.", "definitions": "Strain and stress are positive in tension. The conventional cell's a lies along x and its b in the plane of x and y, and tensors are listed as xx, yy, zz, yz, xz and xy. The elastic dipole is minus the formation energy's slope in the strain, with the atoms' chemical potentials fixed. The relaxation volume is that energy's slope in the pressure, where 1 Å³ is 6.24 meV/GPa. It's the crystal's change of volume at a fixed number of sites. An atom's listed neighbours are only its nearest, and may leave out bonds that are over about a tenth longer. A charged defect's values depend on where its electrons go, and have the Fermi level tied to the valence band's top unless they name the conduction band. Where a strain splits either edge, dipoles and slopes take its mean. The barrier is the saddle's energy over the lowest form's, which needn't lie beside it, and leaves out the defect's formation. The migration dipole is the saddle's less the mean over the lowest form's orientations, and a positive migration volume means that pressure raises the barrier. Under biaxial strain the crystal is a film on the named plane with a free face, and under uniaxial stress a bar along the named direction with free sides, both by linear elasticity.", "notes": ["Another form lay within 0.15 eV of the lowest, and could fall below it under strain.", "This charge needn't be the stable one at a given Fermi level.", "The series changes the barrier by more than the margin at which the search met another path's top. No such rival was strained, so at the larger strains this needn't be the barrier to travel.", "Without strain, one such path runs only along one line, or any equivalent one, and the search found none as low that spreads further.", "All the methods share a supercell and k-point that needn't have the host's symmetry. Where an unpaired electron has nearly equal orbitals to choose from, that can pick one or turn the dipole.", "At a biaxial strain of -2% in r²SCAN, the lowest form may have changed its form, as an atom moved 0.32 Å."], "host_crystal": {"space_group": "C2/m", "a_b_c_Å": {"r²SCAN": [12.256, 3.04, 5.809], "HSE06": [12.279, 3.042, 5.808], "PBEsol": [12.279, 3.047, 5.81]}, "β_in_r²SCAN_degrees": 103.8, "volume_per_atom_Å3": {"r²SCAN": 10.51, "HSE06": 10.53, "PBEsol": 10.56}, "bulk_modulus_GPa": {"r²SCAN": 181, "HSE06": 181, "PBEsol": 168}, "elastic_constants_in_r²SCAN_GPa": {"C11": 243, "C12": 126, "C13": 138, "C15": -20, "C22": 355, "C23": 84, "C25": 13, "C33": 355, "C35": 9, "C44": 55, "C46": 19, "C55": 74, "C66": 99}, "band_gap_eV": {"r²SCAN": 3.02, "HSE06": 4.19, "PBEsol": 2.23}, "gap_under_pressure_meV_per_GPa": {"r²SCAN": 45.0, "HSE06": 46.3, "PBEsol": 45.6}}, "lowest_form": {"charge": 2, "net_spin_μB": 1, "structure_in_r²SCAN": {"point_group_within_0.04_Å": "m", "in_words": "One Cu lies between the sites, with 2 O at 1.80 to 1.83 Å, 2 O at 2.08 to 2.10 Å and 2 Ga at 2.47 to 2.51 Å. One Ga lies between the sites, with 4 O at 1.83 to 1.94 Å, 1 Cu at 2.51 Å and 1 Ga at 2.57 Å. A site of Ga, which in the perfect crystal has 4 neighbours at a mean 1.84 Å, is empty, with 3 O at 1.86 to 1.89 Å and 1 O at 2.12 Å from its middle. The host's other largest moves are Ga by 0.38 Å. The largest moments, in μB, are 0.63 on Cu and 0.10 on O.", "nearest_atoms_Å": ["Ga -1.21 -0.01 0.35", "Cu 1.28 0.01 -0.01", "O 1.47 0.00 -1.80", "O 0.26 0.00 1.52", "O -1.11 1.51 -0.66", "O -1.11 -1.52 -0.67", "O -3.14 0.00 0.25", "O 2.77 1.45 0.19", "O 2.78 -1.44 0.18", "Ga 3.42 0.00 -1.23", "Ga -3.06 -0.01 2.13"]}, "Bader_charges_and_volumes_in_r²SCAN": "Cu +1.11 e and 10.0 Å³; Ga +1.93 e and 7.1 Å³; the perfect host's Ga +1.99 e and 7.7 Å³; the perfect host's O -1.33 e and 12.4 Å³", "elastic_dipole_eV": {"r²SCAN": [17.4, 6.1, 19.1, 0.0, -4.3, 0.0], "HSE06": [18.4, 6.2, 18.8, 0.0, -4.2, 0.0], "PBEsol": [15.7, 6.2, 17.9, 0.0, -3.6, 0.0]}, "relaxation_volume_Å3": {"r²SCAN": 12.8, "HSE06": 13.2, "PBEsol": 12.8}, "relaxation_volume_with_the_Fermi_level_at_the_conduction_band_Å3": {"r²SCAN": 27.2, "HSE06": 28.0, "PBEsol": 27.5}}, "saddle": {"charge": 2, "net_spin_μB": 1, "structure_in_r²SCAN": {"point_group_within_0.04_Å": "m", "in_words": "One Cu lies between the sites, with 3 O at 1.79 to 1.88 Å and 2 Ga at 2.52 Å. The host's other largest moves are Ga by 0.38 Å, Ga by 0.36 Å and O by 0.31 Å. The largest moments, in μB, are 0.61 on Cu, 0.11 on O and 0.11 on O.", "nearest_atoms_Å": ["Cu 0.00 0.00 0.00", "O 1.69 0.00 -0.61", "O -1.15 -1.42 0.46", "O -1.16 1.41 0.46", "Ga 2.15 0.01 1.31", "Ga -1.65 0.00 1.91"]}, "Bader_charges_and_volumes_in_r²SCAN": "Cu +1.04 e and 9.9 Å³", "elastic_dipole_eV": {"r²SCAN": [16.3, 10.3, 11.1, 0.0, 2.6, 0.0], "HSE06": [17.4, 10.8, 10.0, 0.0, 3.3, 0.0], "PBEsol": [14.6, 9.1, 11.2, 0.0, 2.4, 0.0]}, "relaxation_volume_Å3": {"r²SCAN": 11.8, "HSE06": 12.0, "PBEsol": 11.7}, "relaxation_volume_with_the_Fermi_level_at_the_conduction_band_Å3": {"r²SCAN": 26.2, "HSE06": 26.8, "PBEsol": 26.3}}, "hop": {"largest_moves_between_its_ends": "Cu by (0.0, -1.4, 0.0) Å", "barrier_eV": {"r²SCAN": 0.2, "HSE06": 0.28, "PBEsol": 0.2}, "migration_dipole_eV": {"r²SCAN": [-1.1, 4.2, -8.0, 0.0, 6.9, 0.0], "HSE06": [-1.0, 4.6, -8.9, 0.0, 7.5, 0.0], "PBEsol": [-1.2, 2.9, -6.8, 0.0, 5.9, 0.0]}, "migration_volume_Å3": {"r²SCAN": -1.0, "HSE06": -1.2, "PBEsol": -1.2}, "slopes_of_the_barrier": {"meV_per_%_of_biaxial_strain": {"(0 0 1)": {"r²SCAN": -92, "HSE06": -99, "PBEsol": -71}}, "meV_per_%_of_strain_under_uniaxial_stress": {"[1 0 0]": {"r²SCAN": -28, "HSE06": -29, "PBEsol": -24}}}, "classical_rates_with_an_assumed_prefactor_of_1e13_per_s": {"at_400_°C": {"log10_of_hops_per_s": {"r²SCAN": 11.5, "HSE06": 10.9, "PBEsol": 11.5}, "factor_at_1_GPa_of_pressure": {"r²SCAN": 1.1, "HSE06": 1.1, "PBEsol": 1.1}, "range_of_the_methods_in_decades": 0.6}, "at_1000_°C": "A method's barrier is under 3 kT, so such a rate doesn't apply."}}, "agreement_of_the_methods": "Each of the defect's volumes and slopes has 3 methods. Of the 7 that aren't close to zero, they agree on every sign, and their range is a median 3% of the largest size.", "series_in_r²SCAN": {"hydrostatic_pressure": {"volume_change_%": [-1.5, 0.0, 1.5], "pressure_GPa": [2.8, 0.0, -2.63], "lowest_form": {"mean_distance_from_Cu_to_its_2_nearest_O_Å": [1.807, 1.817, 1.826]}, "saddle": {"mean_distance_from_Cu_to_its_3_nearest_O_Å": [1.849, 1.854, 1.859]}, "barrier_eV": [0.186, 0.201, 0.221]}, "biaxial_strain_on_(0 0 1)": {"strain_%": [-2.0, -1.0, 0.0, 1.0, 2.0], "stress_GPa": [-6.97, -3.54, 0.0, 3.55, 7.05], "volume_change_per_unit_strain": 1.37, "lowest_form": {"mean_distance_from_Cu_to_its_2_nearest_O_Å": [1.811, 1.812, 1.817, 1.822, 1.827]}, "saddle": {"mean_distance_from_Cu_to_its_3_nearest_O_Å": [1.838, 1.846, 1.854, 1.862, 1.87]}, "barrier_eV": [0.535, 0.323, 0.201, 0.13, 0.089]}, "uniaxial_stress_along_[1 0 0]": {"strain_%": [-1.0, 0.0, 1.0], "stress_GPa": [-1.54, 0.0, 1.56], "volume_change_per_unit_strain": 0.38, "lowest_form": {"mean_distance_from_Cu_to_its_2_nearest_O_Å": [1.818, 1.817, 1.815]}, "saddle": {"mean_distance_from_Cu_to_its_3_nearest_O_Å": [1.852, 1.854, 1.856]}, "barrier_eV": [0.23, 0.201, 0.173]}}, "run_times": ["r²SCAN relaxation and search for lower states of the perfect supercell, in the DFT code (170 atoms): 139 s on 8 vCPUs (AMD EPYC).", "r²SCAN relaxation and search for lower states, in the DFT code (171 atoms): 457 s on 8 vCPUs (AMD EPYC).", "r²SCAN relaxations and searches for lower states under strain of the perfect supercell, in the DFT code, 3 runs (170 atoms): 254 to 506 s each on 8 vCPUs (AMD EPYC).", "r²SCAN relaxations and searches for lower states under strain, in the DFT code (171 atoms): 2,621 s on 8 vCPUs (AMD EPYC).", "r²SCAN saddle search and search for lower states, in the DFT code (171 atoms): 3,218 s on 8 vCPUs (AMD EPYC).", "r²SCAN saddle searches and searches for lower states under strain, in the DFT code (171 atoms): 3,035 s on 8 vCPUs (AMD EPYC).", "HSE06 relaxation and search for lower states of the perfect supercell, in the DFT code (170 atoms): 29 s on one H200.", "HSE06 relaxation and search for lower states, in the DFT code (171 atoms): 32 s on one H200.", "HSE06 saddle search and search for lower states, in the DFT code (171 atoms): 38 s on one H200.", "PBEsol relaxation and search for lower states of the perfect supercell, in the DFT code (170 atoms): 99 s on 8 vCPUs (AMD EPYC).", "PBEsol relaxation and search for lower states, in the DFT code (171 atoms): 310 s on 8 vCPUs (AMD EPYC).", "PBEsol saddle search and search for lower states, in the DFT code (171 atoms): 221 s on 8 vCPUs (Intel Xeon)."]}